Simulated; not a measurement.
{"formula": "Y6AsN2S2", "space_group": "C2/m", "property": "orbital make-up of the electronic states", "method": {"name": "r²SCAN, with Löwdin's projections of the states", "program": "our DFT code", "known_error": "In our tests on 61 crystals, our DFT code and VASP agreed within 0.05 eV on a centre and 1 point on a share nine times in ten, but another choice of orbitals often changes a share by 10 to 60% of itself, and typically moves a centre by 0.1 eV, or by 0.3 for an early metal's d and 0.7 for a metal's p."}, "notes": ["Our DFT code projects the states on free atoms' orbitals, made orthogonal by Löwdin's method, and our own script averages over energy, so counts and shares are approximate.", "A shell's centre is the mean energy of the middle 80% of its filled states, over all its element's atoms, and its marks are the means around their 10% and 90% points. Its count includes its share of the bonds, so a formally empty shell has one too.", "What a shell has below the lowest energy that is counted, as in the 2s bands of N, O and F, is left out, so its count can be short.", "Energies are from the Fermi level, and states are counted down to −12 eV, or −17 for As 4s. A shell may have gaps between its marks, so its centre is a mean and needn't be a level. Weight in a distant band can pull a mark far out, and the centre too.", "Densities of states are of both spins, and are converged to about 5%, except beside narrow peaks and in dips. Those at the Fermi level are averaged over about 0.1 eV, so beside a steep edge they take in its tail.", "The rest of the states lies in shells that aren't named, such as most elements' outer s, or in no orbital, as between the atoms. Most metals' empty p shells aren't projected on, so their neighbours' counts and shares take in part of that weight.", "The d shell of Y is wide enough to take in part of the neighbours' states, so its weight in the filled states and at the Fermi level can be too high."], "values": {"filled_shells": {"Y 4d": {"electrons_per_atom": 1.8, "centre_eV": -2.93, "lower_mark_eV": -5.8, "upper_mark_eV": -0.4}, "As 4s": {"electrons_per_atom": 1.5, "centre_eV": -11.26, "lower_mark_eV": -11.3, "upper_mark_eV": -10.5}, "As 4p": {"electrons_per_atom": 3.9, "centre_eV": -3.02, "lower_mark_eV": -4.7, "upper_mark_eV": -2.3}, "N 2p": {"electrons_per_atom": 4.2, "centre_eV": -3.67, "lower_mark_eV": -4.4, "upper_mark_eV": -3.0}, "S 3p": {"electrons_per_atom": 4.6, "centre_eV": -5.08, "lower_mark_eV": -5.8, "upper_mark_eV": -3.5}}, "states_at_the_fermi_level_per_eV_per_atom": 0.38, "mean_states_per_eV_per_atom_in_ranges_from_the_fermi_level": {"−1.5 to 0 eV": 0.3, "−0.3 to 0 eV": 0.34, "0 to 0.3 eV": 0.41, "0 to 1.5 eV": 0.44}, "shares_at_the_fermi_level_percent": {"Y 4d": 85, "N 2p": 4, "S 3p": 3, "As 4p": 2, "the rest": 7}, "states_at_the_fermi_level_per_eV_per_atom_of_its_element": {"Y 4d": 0.59, "As 4s": 0.002, "As 4p": 0.083, "N 2p": 0.086, "S 3p": 0.054}}, "structure": {"cell": {"a": 6.423, "b": 11.3, "c": 6.553, "beta": 109.03}, "sites": [["Y", "4i", 0.2265, 0, 0.7124], ["Y", "8j", 0.2464, 0.1791, 0.2785], ["As", "2a", 0, 0, 0], ["N", "4h", 0, 0.1646, 0.5], ["S", "4g", 0, 0.3389, 0]], "relaxed_in": "r²SCAN", "starting_structure": "a calculated one from the Alexandria database"}, "ground_state": {"method": "r²SCAN", "program": "our DFT code", "energy_above_hull_meV_per_atom": 87, "magnetic_order": "none"}, "notes_on_the_results": {"notes": ["Within 1.5 eV of the Fermi level the density of states, per eV and atom and averaged over about 0.1 eV, is highest (0.55) at +1.25 eV. Within 1.5 eV of the Fermi level it is lowest (0.083) at the lower end of that range."]}, "run_times": {"this_property": ["Our DFT code, r²SCAN single point with density of states (11 atoms, 294 k-points, 1,584-point k-mesh for the density of states): 37 s on 16 vCPUs (AMD EPYC)."]}}